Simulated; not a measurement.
{"formula": "Sm2Mo3O12", "space_group": "C2/c", "property": "Bader charges", "method": {"name": "r²SCAN, with Bader's analysis of the density", "program": "our DFT code", "known_error": "In our tests on ten compounds of lanthanides with 4f in the core, our DFT code's charge on the lanthanide was 0.03 to 0.08 e higher than VASP's, and no other element's differed by more."}, "notes": ["Sites are numbered by element in the order of the structure's list, and are given only where an element's atoms differ by 0.05 e or more.", "A Bader charge is not an oxidation state: in a salt it's usually smaller, and in an alloy it also counts how the atoms share the space.", "Our own script averages the atoms' charges, and gives any maximum of the density on a bond between two like atoms of a non-metal or metalloid to those atoms.", "The remaining notes are on the crystal's structure and ground state.", "Sm is calculated as trivalent, with its 4f electrons held in the core, so their moment and levels are left out. Its PAW file is pslibrary's, regenerated with an added f projector that was set by agreement with VASP.", "Sm's empty 4f level may really lie below the conduction band, and narrow the gap.", "The gap in r²SCAN is usually too narrow, unless a real 4f level lies inside it."], "caution": "The crystal's structure or ground state is in some doubt; see the notes after the results.", "values": {"mean_charges_e": {"Sm": 2.32, "Mo": 2.78, "O": -1.08}, "charges_of_unlike_sites_e": {"O1": -1.11, "O2": -1.0, "O3": -1.15, "O4": -1.18, "O5": -1.01, "O6": -1.04}, "mean_basin_volumes_Å3": {"Sm": 14.9, "Mo": 9.7, "O": 14.7}}, "structure": {"cell": {"a": 7.562, "b": 11.47, "c": 11.587, "beta": 108.93}, "sites": [["Sm", "8f", 0.1665, 0.1233, 0.0911], ["Mo", "4e", 0, 0.8709, 0.25], ["Mo", "8f", 0.1498, 0.3874, 0.5631], ["O", "8f", 0.0434, 0.4622, 0.9102], ["O", "8f", 0.0536, 0.2835, 0.4507], ["O", "8f", 0.1257, 0.2078, 0.8872], ["O", "8f", 0.1425, 0.0439, 0.4565], ["O", "8f", 0.167, 0.0408, 0.7193], ["O", "8f", 0.2415, 0.3123, 0.7026]], "relaxed_in": "r²SCAN", "starting_structure": "a calculated one from the Materials Project"}, "ground_state": {"method": "r²SCAN", "program": "our DFT code", "energy_above_hull_meV_per_atom": 0, "magnetic_order_without_4f_moments": "none"}, "notes_on_the_results": {"notes": ["The remaining notes are on the crystal's structure and ground state.", "Learned potentials relaxed some other structures of this formula and put them higher, and DFT didn't calculate them, so one may still be lower."]}, "run_times": {"this_property": ["Our DFT code, r²SCAN single point with Bader charges (34 atoms, 96 k-points): 26 s on 16 vCPUs (AMD EPYC)."]}}